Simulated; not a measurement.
{"series": "decomposition of an adsorbed fragment, as the face changes (reaction: PH₂* → PH* + H*; crystal: diamond; cover of the other sites: H; other atom's group: nothing)", "what_changes": "the face", "about": "These values are gathered from the members' own records, and the series may have further members that aren't given here. A pair of members is compared in the methods that have both. The methods disagree on it if two put it in opposite orders, each by more than any stated margin, and it's otherwise too close to tell if one is within that margin. Signs are counted likewise. A percentage is null where the mean size is within the margin. Agreement between methods doesn't show that they're right.", "quantities": [{"quantity": "the barrier from the lowest earlier minimum on the surface to the saddle, in eV", "methods_and_checks": ["Plane-wave PAW DFT on slabs in VASP 6.6.1, with no zero-point terms. A learned potential proposed the structures, r²SCAN+rVV10 converged them, and any other method is a single point on those. This sort of step missed our check against measurements. Against a barrier that we estimated from the measured lifetime of SiH₃ on Si(001) and an assumed prefactor, with zero-point terms added and the lowest of our mechanisms, r²SCAN+rVV10 was 0.34 eV too low (36% of its size). On the same structures the error was 0.34 eV (37%) in HSE06-D3(BJ), 0.53 eV (56%) in rev-vdW-DF2, 0.40 eV (43%) in RPBE. These checks, and any counts of repeated searches, are from calculations in our DFT code, another code. On our DFT code's structures for 81 cases, VASP's barriers and energies differed from that code's by a mean 0.016 eV in r²SCAN+rVV10 (1.4% of their mean size), by 0.009 eV or less in HSE06-D3(BJ) and RPBE (under 1%), and by 0.031 eV in rev-vdW-DF2 (3%). In the 38 quickest of 64 cases that were repeated whole, r²SCAN+rVV10's values differed by a median 0.013 eV (1%). But three of those searches ended with another path or site, and had values up to fourfold, or 1.5 eV, apart. RPBE has no dispersion term, so can put a state that dispersion binds, as it does a large adsorbed molecule, far too high. The methods' agreement is therefore also counted without it. A value “on a cluster” is a hybrid's on the slab, corrected to the named method on a cluster that is cut from it, and so isn't independent of that hybrid's."], "members": [{"member": "(110), at two bonded surface atoms (C–PH₂ and bare C)", "r²SCAN+rVV10": 0.74, "CCSD(T) on a cluster": 0.8, "HSE06-D3(BJ)": 0.74, "rev-vdW-DF2": 0.61, "RPBE": 0.68, "ωB97M-V on a cluster": 0.84}, {"member": "(111), at two neighbouring top atoms (C–PH₂ and bare C)", "r²SCAN+rVV10": 0.32, "CCSD(T) on a cluster": 0.42, "HSE06-D3(BJ)": 0.34, "rev-vdW-DF2": 0.21, "RPBE": 0.28, "ωB97M-V on a cluster": 0.46}], "agreement": {"margin": 0.03, "all methods but CCSD(T) on a cluster and RPBE and ωB97M-V on a cluster": {"on_each_member's_sign": {"agree": 2, "disagree": 0}, "on_each_pair's_order": {"agree": 1, "disagree": 0}}, "all methods": {"on_each_member's_sign": {"agree": 2, "disagree": 0}, "on_each_pair's_order": {"agree": 1, "disagree": 0}}, "HSE06-D3(BJ) against r²SCAN+rVV10": {"on_each_member's_sign": {"agree": 2, "disagree": 0}, "on_each_pair's_order": {"agree": 1, "disagree": 0}, "mean_difference": 0.01, "mean_absolute_difference_as_percent_of_the_mean_size": 1.9, "mean_absolute_difference_in_changes_between_members_as_percent_of_their_mean_size": 4.8}, "rev-vdW-DF2 against r²SCAN+rVV10": {"on_each_member's_sign": {"agree": 2, "disagree": 0}, "on_each_pair's_order": {"agree": 1, "disagree": 0}, "mean_difference": -0.12, "mean_absolute_difference_as_percent_of_the_mean_size": 22.6, "mean_absolute_difference_in_changes_between_members_as_percent_of_their_mean_size": 4.8}, "CCSD(T) on a cluster against r²SCAN+rVV10": {"on_each_member's_sign": {"agree": 2, "disagree": 0}, "on_each_pair's_order": {"agree": 1, "disagree": 0}, "mean_difference": 0.08, "mean_absolute_difference_as_percent_of_the_mean_size": 15.1, "mean_absolute_difference_in_changes_between_members_as_percent_of_their_mean_size": 9.5}, "RPBE against r²SCAN+rVV10": {"on_each_member's_sign": {"agree": 2, "disagree": 0}, "on_each_pair's_order": {"agree": 1, "disagree": 0}, "mean_difference": -0.05, "mean_absolute_difference_as_percent_of_the_mean_size": 9.4, "mean_absolute_difference_in_changes_between_members_as_percent_of_their_mean_size": 4.8}, "ωB97M-V on a cluster against r²SCAN+rVV10": {"on_each_member's_sign": {"agree": 2, "disagree": 0}, "on_each_pair's_order": {"agree": 1, "disagree": 0}, "mean_difference": 0.12, "mean_absolute_difference_as_percent_of_the_mean_size": 22.6, "mean_absolute_difference_in_changes_between_members_as_percent_of_their_mean_size": 9.5}}}, {"quantity": "the largest rise on the whole way from the reactants to the products, any desorption included, in eV", "methods_and_checks": ["Plane-wave PAW DFT on slabs in VASP 6.6.1, with no zero-point terms. A learned potential proposed the structures, r²SCAN+rVV10 converged them, and any other method is a single point on those. This sort of step missed our check against measurements. Against a barrier that we estimated from the measured lifetime of SiH₃ on Si(001) and an assumed prefactor, with zero-point terms added and the lowest of our mechanisms, r²SCAN+rVV10 was 0.34 eV too low (36% of its size). On the same structures the error was 0.34 eV (37%) in HSE06-D3(BJ), 0.53 eV (56%) in rev-vdW-DF2, 0.40 eV (43%) in RPBE. These checks, and any counts of repeated searches, are from calculations in our DFT code, another code. On our DFT code's structures for 81 cases, VASP's barriers and energies differed from that code's by a mean 0.016 eV in r²SCAN+rVV10 (1.4% of their mean size), by 0.009 eV or less in HSE06-D3(BJ) and RPBE (under 1%), and by 0.031 eV in rev-vdW-DF2 (3%). In the 38 quickest of 64 cases that were repeated whole, r²SCAN+rVV10's values differed by a median 0.013 eV (1%). But three of those searches ended with another path or site, and had values up to fourfold, or 1.5 eV, apart. RPBE has no dispersion term, so can put a state that dispersion binds, as it does a large adsorbed molecule, far too high. The methods' agreement is therefore also counted without it. A value “on a cluster” is a hybrid's on the slab, corrected to the named method on a cluster that is cut from it, and so isn't independent of that hybrid's."], "members": [{"member": "(110), at two bonded surface atoms (C–PH₂ and bare C)", "r²SCAN+rVV10": 0.74, "CCSD(T) on a cluster": 0.8, "HSE06-D3(BJ)": 0.74, "rev-vdW-DF2": 0.61, "RPBE": 0.68, "ωB97M-V on a cluster": 0.84}, {"member": "(111), at two neighbouring top atoms (C–PH₂ and bare C)", "r²SCAN+rVV10": 0.32, "CCSD(T) on a cluster": 0.42, "HSE06-D3(BJ)": 0.34, "rev-vdW-DF2": 0.21, "RPBE": 0.28, "ωB97M-V on a cluster": 0.46}], "agreement": {"margin": 0.03, "all methods but CCSD(T) on a cluster and RPBE and ωB97M-V on a cluster": {"on_each_member's_sign": {"agree": 2, "disagree": 0}, "on_each_pair's_order": {"agree": 1, "disagree": 0}}, "all methods": {"on_each_member's_sign": {"agree": 2, "disagree": 0}, "on_each_pair's_order": {"agree": 1, "disagree": 0}}, "HSE06-D3(BJ) against r²SCAN+rVV10": {"on_each_member's_sign": {"agree": 2, "disagree": 0}, "on_each_pair's_order": {"agree": 1, "disagree": 0}, "mean_difference": 0.01, "mean_absolute_difference_as_percent_of_the_mean_size": 1.9, "mean_absolute_difference_in_changes_between_members_as_percent_of_their_mean_size": 4.8}, "rev-vdW-DF2 against r²SCAN+rVV10": {"on_each_member's_sign": {"agree": 2, "disagree": 0}, "on_each_pair's_order": {"agree": 1, "disagree": 0}, "mean_difference": -0.12, "mean_absolute_difference_as_percent_of_the_mean_size": 22.6, "mean_absolute_difference_in_changes_between_members_as_percent_of_their_mean_size": 4.8}, "CCSD(T) on a cluster against r²SCAN+rVV10": {"on_each_member's_sign": {"agree": 2, "disagree": 0}, "on_each_pair's_order": {"agree": 1, "disagree": 0}, "mean_difference": 0.08, "mean_absolute_difference_as_percent_of_the_mean_size": 15.1, "mean_absolute_difference_in_changes_between_members_as_percent_of_their_mean_size": 9.5}, "RPBE against r²SCAN+rVV10": {"on_each_member's_sign": {"agree": 2, "disagree": 0}, "on_each_pair's_order": {"agree": 1, "disagree": 0}, "mean_difference": -0.05, "mean_absolute_difference_as_percent_of_the_mean_size": 9.4, "mean_absolute_difference_in_changes_between_members_as_percent_of_their_mean_size": 4.8}, "ωB97M-V on a cluster against r²SCAN+rVV10": {"on_each_member's_sign": {"agree": 2, "disagree": 0}, "on_each_pair's_order": {"agree": 1, "disagree": 0}, "mean_difference": 0.12, "mean_absolute_difference_as_percent_of_the_mean_size": 22.6, "mean_absolute_difference_in_changes_between_members_as_percent_of_their_mean_size": 9.5}}}, {"quantity": "the reaction energy, in eV", "methods_and_checks": ["Plane-wave PAW DFT on slabs in VASP 6.6.1, with no zero-point terms. A learned potential proposed the structures, r²SCAN+rVV10 converged them, and any other method is a single point on those. This sort of step missed our check against measurements. Against a barrier that we estimated from the measured lifetime of SiH₃ on Si(001) and an assumed prefactor, with zero-point terms added and the lowest of our mechanisms, r²SCAN+rVV10 was 0.34 eV too low (36% of its size). On the same structures the error was 0.34 eV (37%) in HSE06-D3(BJ), 0.53 eV (56%) in rev-vdW-DF2, 0.40 eV (43%) in RPBE. These checks, and any counts of repeated searches, are from calculations in our DFT code, another code. On our DFT code's structures for 81 cases, VASP's barriers and energies differed from that code's by a mean 0.016 eV in r²SCAN+rVV10 (1.4% of their mean size), by 0.009 eV or less in HSE06-D3(BJ) and RPBE (under 1%), and by 0.031 eV in rev-vdW-DF2 (3%). In the 38 quickest of 64 cases that were repeated whole, r²SCAN+rVV10's values differed by a median 0.013 eV (1%). But three of those searches ended with another path or site, and had values up to fourfold, or 1.5 eV, apart. RPBE has no dispersion term, so can put a state that dispersion binds, as it does a large adsorbed molecule, far too high. The methods' agreement is therefore also counted without it. A value “on a cluster” is a hybrid's on the slab, corrected to the named method on a cluster that is cut from it, and so isn't independent of that hybrid's."], "members": [{"member": "(110), at two bonded surface atoms (C–PH₂ and bare C)", "r²SCAN+rVV10": -0.65, "CCSD(T) on a cluster": -0.83, "HSE06-D3(BJ)": -0.73, "rev-vdW-DF2": -0.7, "RPBE": -0.61, "ωB97M-V on a cluster": -0.77}, {"member": "(111), at two neighbouring top atoms (C–PH₂ and bare C)", "r²SCAN+rVV10": -0.77, "CCSD(T) on a cluster": -0.94, "HSE06-D3(BJ)": -0.84, "rev-vdW-DF2": -0.81, "RPBE": -0.75, "ωB97M-V on a cluster": -0.88}], "agreement": {"margin": 0.03, "all methods but CCSD(T) on a cluster and RPBE and ωB97M-V on a cluster": {"on_each_member's_sign": {"agree": 2, "disagree": 0}, "on_each_pair's_order": {"agree": 1, "disagree": 0}}, "all methods": {"on_each_member's_sign": {"agree": 2, "disagree": 0}, "on_each_pair's_order": {"agree": 1, "disagree": 0}}, "HSE06-D3(BJ) against r²SCAN+rVV10": {"on_each_member's_sign": {"agree": 2, "disagree": 0}, "on_each_pair's_order": {"agree": 1, "disagree": 0}, "mean_difference": -0.075, "mean_absolute_difference_as_percent_of_the_mean_size": 10.6, "mean_absolute_difference_in_changes_between_members_as_percent_of_their_mean_size": 8.3}, "rev-vdW-DF2 against r²SCAN+rVV10": {"on_each_member's_sign": {"agree": 2, "disagree": 0}, "on_each_pair's_order": {"agree": 1, "disagree": 0}, "mean_difference": -0.045, "mean_absolute_difference_as_percent_of_the_mean_size": 6.3, "mean_absolute_difference_in_changes_between_members_as_percent_of_their_mean_size": 8.3}, "CCSD(T) on a cluster against r²SCAN+rVV10": {"on_each_member's_sign": {"agree": 2, "disagree": 0}, "on_each_pair's_order": {"agree": 1, "disagree": 0}, "mean_difference": -0.175, "mean_absolute_difference_as_percent_of_the_mean_size": 24.6, "mean_absolute_difference_in_changes_between_members_as_percent_of_their_mean_size": 8.3}, "RPBE against r²SCAN+rVV10": {"on_each_member's_sign": {"agree": 2, "disagree": 0}, "on_each_pair's_order": {"agree": 1, "disagree": 0}, "mean_difference": 0.03, "mean_absolute_difference_as_percent_of_the_mean_size": 4.2, "mean_absolute_difference_in_changes_between_members_as_percent_of_their_mean_size": 16.7}, "ωB97M-V on a cluster against r²SCAN+rVV10": {"on_each_member's_sign": {"agree": 2, "disagree": 0}, "on_each_pair's_order": {"agree": 1, "disagree": 0}, "mean_difference": -0.115, "mean_absolute_difference_as_percent_of_the_mean_size": 16.2, "mean_absolute_difference_in_changes_between_members_as_percent_of_their_mean_size": 8.3}}}]}